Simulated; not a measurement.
{"formula": "Sb2OSe2", "space_group": "C2/m", "property": "spin–orbit splittings at the band edges", "method": {"name": "r²SCAN with spin–orbit coupling", "program": "dft", "known_error": "In our tests on 11 semiconductors with no atom heavier than tellurium, r²SCAN's split-off energies were typically 5% under the measured ones (in Carrier and Wei, arXiv:cond-mat/0403409), while its gaps are usually too narrow, and its spin splittings have had only one test against measurement (Sakano et al., arXiv:1205.3005)."}, "notes": ["The bands, and so the gap, were made self-consistent with spin–orbit coupling, with no atom moved.", "The crystal has an inversion, which with time reversal keeps every level twofold, so no band's spins are split.", "Coordinates of k are in the reciprocal axes of the conventional cell.", "The remaining notes are on the crystal's structure and ground state.", "Without spin–orbit coupling, a narrow gap in r²SCAN+rVV10 of a compound of Sb, Te, Hg or Tl can be too wide as well as too narrow."], "structure": {"cell": {"a": 11.375, "b": 4.106, "c": 10.528, "beta": 103.53}, "sites": [["Sb", "4i", 0.1144, 0, 0.3786], ["Sb", "4i", 0.2009, 0, 0.8713], ["O", "4i", 0.2587, 0, 0.0677], ["Se", "4i", 0.3462, 0, 0.413], ["Se", "4i", 0.413, 0, 0.8119]], "relaxed_in": "r²SCAN+rVV10", "starting_structure": "a calculated one, made by putting other elements into a structure from the Materials Project or the Crystallography Open Database and relaxing it with the learned potential PET-OMat"}, "values": {"r²SCAN_gap_without_the_coupling_eV": 1.1, "r²SCAN_gap_with_the_coupling_eV": 1.05, "valence_top_at": "near k = (1, 0.28, −0.5)", "conduction_bottom_at": "zone-boundary point k = (1, 0, −0.5)", "valence_spin_splitting_meV": 0, "valence_spin_splitting_coefficient_α_eV_Å": 0, "conduction_spin_splitting_meV": 0, "conduction_spin_splitting_coefficient_α_eV_Å": 0}, "ground_state": {"method": "r²SCAN+rVV10", "program": "dft", "energy_above_hull_meV_per_atom": 6, "magnetic_order": "none"}, "notes_on_the_results": {"notes": ["Without the coupling, neither edge is a threefold level that lies clear of the other bands, so no split-off energy is given."]}, "run_times": {"this_property": ["r²SCAN single point, 2 runs (10 atoms): 10 s (48 k-points) and 20 s (180 k-points) on 4 vCPUs (AMD EPYC).", "r²SCAN single point with band energies (10 atoms, 48 k-points, bands at 88 k-points): 10 s on 16 vCPUs (AMD EPYC).", "r²SCAN single point with band energies, 3 runs (10 atoms, 48 k-points): from 11 s (bands at 15 k-points) to 22 s (bands at 42 k-points) on 4 vCPUs (AMD EPYC), summing to 45 s.", "r²SCAN+SOC single point with band energies (10 atoms, 48 k-points, with a search for the band edges over many further k-points): 22 s on 16 vCPUs (AMD EPYC).", "Together these used 14 vCPU-minutes."]}}